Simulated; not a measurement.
{"formula": "SrAgF4", "space_group": "C2/m", "property": "infrared spectrum", "method": {"name": "r²SCAN, from the harmonic vibrations at Γ and the Born charges, with those charges from Berry phases, and with the electronic permittivity in HSE06", "program": "dft", "known_error": "In our tests of r²SCAN on 200 measured infrared and Raman lines of 41 crystals, half of the frequencies were within 1.6% and nine in ten within 7%, soft ones worst, but no intensity was compared with a measurement; none of those tests was on a magnet."}, "notes": ["In our tests HSE06's electronic permittivity was 5% below the measured one in MnO, and 7 to 25% below PBEsol+U's in four oxides.", "By symmetry, the optical modes are 3Ag + 3Bg, seen in Raman spectra alone; and 4Au + 5Bu, seen in infrared spectra alone.", "Only a few kinds of bond are examined in naming a mode's motion, so it may also stretch others.", "The magnetic order has less symmetry than the atoms, and the modes are averaged over its domains, so any splitting that it causes is left out.", "The lines are at their harmonic, transverse frequencies. Stability away from Γ wasn't calculated. Intensities are areas, averaged over directions and for a mole of the formula as it's written. A relative one has the largest as 100, and is null where symmetry forbids the line. Brackets give the direction of the field that is absorbed. Only the main shares of the kinetic energy are given.", "The remaining notes are on the crystal's structure and ground state.", "r²SCAN can choose the wrong magnetic order, or give one to a crystal that really has none."], "caution": "Some of these results are doubtful; see the notes after them.", "values": {"infrared_active_lines": 9, "strongest_line_cm-1": 373, "its_intensity_km_per_mol": 308, "total_intensity_km_per_mol": 1244, "highest_polar_longitudinal_frequency_cm-1": 484, "lines": [{"frequency_cm-1": 97, "symmetry": "Bu (⊥ b)", "relative_intensity": 3, "raman_active": false, "kinetic_energy": "Ag 58%, Sr 32%"}, {"frequency_cm-1": 129, "symmetry": "Au (∥ b)", "relative_intensity": 11, "raman_active": false, "kinetic_energy": "Sr 54%, F 24%, Ag 22%"}, {"frequency_cm-1": 139, "symmetry": "Au (∥ b)", "relative_intensity": 1, "raman_active": false, "kinetic_energy": "F 82%, Ag 15%", "motion": "bends AgF₄ groups"}, {"frequency_cm-1": 158, "symmetry": "Bu (⊥ b)", "relative_intensity": 31, "raman_active": false, "kinetic_energy": "F 40%, Sr 37%, Ag 23%"}, {"frequency_cm-1": 160, "symmetry": "Bg", "relative_intensity": null, "raman_active": true, "kinetic_energy": "F 100%", "motion": "turns AgF₄ groups"}, {"frequency_cm-1": 184, "symmetry": "Ag", "relative_intensity": null, "raman_active": true, "kinetic_energy": "F 100%", "motion": "turns AgF₄ groups"}, {"frequency_cm-1": 193, "symmetry": "Bu (⊥ b)", "relative_intensity": 72, "raman_active": false, "kinetic_energy": "Sr 55%, F 41%"}, {"frequency_cm-1": 255, "symmetry": "Bg", "relative_intensity": null, "raman_active": true, "kinetic_energy": "F 100%", "motion": "turns AgF₄ groups"}, {"frequency_cm-1": 265, "symmetry": "Bu (⊥ b)", "relative_intensity": 65, "raman_active": false, "kinetic_energy": "F 76%", "motion": "bends AgF₄ groups"}, {"frequency_cm-1": 267, "symmetry": "Ag", "relative_intensity": null, "raman_active": true, "kinetic_energy": "F 100%", "motion": "bends AgF₄ groups"}, {"frequency_cm-1": 274, "symmetry": "Au (∥ b)", "relative_intensity": 28, "raman_active": false, "kinetic_energy": "F 89%", "motion": "bends AgF₄ groups"}, {"frequency_cm-1": 320, "symmetry": "Bg", "relative_intensity": null, "raman_active": true, "kinetic_energy": "F 100%", "motion": "stretches Ag–F antisymmetrically"}, {"frequency_cm-1": 373, "symmetry": "Au (∥ b)", "relative_intensity": 100, "raman_active": false, "kinetic_energy": "F 77%, Ag 22%", "motion": "stretches Ag–F antisymmetrically"}, {"frequency_cm-1": 396, "symmetry": "Bu (⊥ b)", "relative_intensity": 92, "raman_active": false, "kinetic_energy": "F 77%, Ag 23%", "motion": "stretches Ag–F antisymmetrically"}, {"frequency_cm-1": 425, "symmetry": "Ag", "relative_intensity": null, "raman_active": true, "kinetic_energy": "F 100%", "motion": "stretches Ag–F symmetrically"}]}, "structure": {"cell": {"a": 5.868, "b": 5.796, "c": 5.549, "beta": 99.98}, "sites": [["Ag", "2a", 0, 0, 0], ["Sr", "2d", 0, 0.5, 0.5], ["F", "8j", 0.1891, 0.2379, 0.2428]], "relaxed_in": "r²SCAN", "starting_structure": "a calculated one from the Alexandria database"}, "ground_state": {"method": "r²SCAN", "program": "dft", "energy_above_hull_meV_per_atom": 26, "magnetic_order": "antiferromagnetic"}, "notes_on_the_results": {"notes": ["The second strongest line, at 396 cm⁻¹, is 92% as strong as the strongest, so a small error could make them change places.", "The Born charges, as means over directions and each element's atoms, are 2.03 for Ag, 2.58 for Sr and −1.15 for F. A line's dipole needn't follow from the mean Born charges, since their principal values run from 1.29 to 2.56 for Ag and from −1.65 to −0.80 for F.", "The remaining notes are on the crystal's structure and ground state.", "The crystal lies 26 meV per atom above another structure of this formula, one built by analogy with a form of SrCuF₄, in space group I4/mcm.", "Without a U, the gap in r²SCAN of a compound with moments on an open d shell can be several times too narrow."]}, "run_times": {"this_property": ["r²SCAN finite-difference Γ-point phonons with their ground state (12 atoms, 120 k-points, spin-polarised): 4.6 min on 16 vCPUs (Intel Xeon).", "r²SCAN single point with Berry-phase polarisation, 19 runs (12 atoms, 315 k-points, spin-polarised): 18 to 68 s each on 16 vCPUs, summing to 14 min.", "HSE06 single point (12 atoms, 48 k-points, spin-polarised): 39 s on 16 vCPUs (Intel Xeon).", "HSE06 DFPT permittivity and Born charges with their ground state (12 atoms, 48 k-points, further k-points of its own for the field's response, spin-polarised): 4.3 min on 32 vCPUs (Intel Xeon).", "Together these used 7.4 vCPU-hours."]}}